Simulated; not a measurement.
{"formula": "C5H7FO4", "space_group": "P2_1/c", "property": "band gap", "method": {"name": "HSE06, without phonons or spin–orbit coupling, but for the values that name the coupling", "program": "dft", "known_error": "In our tests on crystals of molecules or rare-gas atoms, HSE06's gap was 2 to 4.6 eV narrower than our G₀W₀'s and 3.8 narrower than one measured band gap, though 0.3 above one edge of absorption."}, "notes": ["Coordinates of k are in the reciprocal axes of the conventional cell."], "structure": {"cell": {"a": 6.057, "b": 10.38, "c": 9.189, "beta": 93.1}, "sites": [["C", "4e", 0.0136, 0.1208, 0.2381], ["C", "4e", 0.0679, 0.5007, 0.1849], ["C", "4e", 0.0777, 0.6373, 0.419], ["C", "4e", 0.3787, 0.1049, 0.6023], ["C", "4e", 0.4034, 0.6581, 0.5676], ["H", "4e", 0.0316, 0.7062, 0.1999], ["H", "4e", 0.3132, 0.1115, 0.4901], ["H", "4e", 0.3392, 0.1922, 0.661], ["H", "4e", 0.3427, 0.583, 0.6376], ["H", "4e", 0.3721, 0.7529, 0.6133], ["H", "4e", 0.4217, 0.1457, 0.9494], ["H", "4e", 0.4443, 0.5879, 0.8922], ["O", "4e", 0.0384, 0.1413, 0.9781], ["O", "4e", 0.0542, 0.5841, 0.8602], ["O", "4e", 0.2836, 0.5056, 0.1718], ["O", "4e", 0.2947, 0.648, 0.4239], ["F", "4e", 0.2406, 0.1143, 0.2381]], "relaxed_in": "r²SCAN+rVV10", "starting_structure": "a measured one from the Crystallography Open Database"}, "values": {"band_gap_eV": 6.62, "gap_type": "indirect, but nearly direct", "valence_top_at": "zone-boundary point k = (0.5, 0, 0)", "conduction_bottom_at": "Γ", "least_direct_gap_eV": 6.63, "least_direct_gap_at": "zone-boundary point k = (0.5, 0, 0)", "band_gap_with_spin_orbit_eV": 6.62}, "ground_state": {"method": "r²SCAN+rVV10", "program": "dft", "energy_above_hull_meV_per_atom": 251, "band_gap_eV": 5.26, "magnetic_order": "none"}, "notes_on_the_results": {"notes": ["Spin–orbit coupling doesn't change the gap in r²SCAN on this structure, and so is taken not to change HSE06's.", "The remaining notes are on the crystal's structure and ground state.", "Its volume ends 6% smaller than in the measured structure from which it began. The calculation leaves out thermal and zero-point expansion."]}, "run_times": {"this_property": ["HSE06 single point with band energies (68 atoms, 12 k-points, bands at 6 k-points): 44 s on 16 vCPUs (Intel Xeon).", "r²SCAN single point, 2 runs (68 atoms): 8 s (20 k-points) and 22 s (72 k-points) on 16 vCPUs (AMD EPYC).", "r²SCAN single point with band energies, 2 runs (68 atoms, 20 k-points): 10 s (bands at 10 k-points) and 21 s (bands at 75 k-points) on 16 vCPUs.", "r²SCAN+SOC single point with band energies (68 atoms, 20 k-points, with a search for the band edges over many further k-points): 27 s on 16 vCPUs (AMD EPYC).", "Together these used 35 vCPU-minutes.", "Of these, the runs added for a study of the band edges with spin–orbit coupling (methods run: r²SCAN, r²SCAN+SOC) used 23 vCPU-minutes.", "A calculation may also rest on runs that weren't added for it."]}}